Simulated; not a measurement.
{"fragment": "H", "formula": "H", "covered_by": "I*, 7 in the cell, or 6.0 a nm²", "face": "NiSi(111)", "about": "Part of a network of reactions for the thermal atomic layer deposition of NiSi on itself. The slab was cut from the crystal at rev-vdW-DF2's lattice (a = 5.156, b = 3.364, c = 5.600 Å), and is 8.2 Å thick, with its lowest 57% of atoms held and Ni and Si outermost. In rev-vdW-DF2 it had the lowest surface energy, by only 1 to 3%, of 39 endings of 9 low-index faces that aren't polar, each in its smallest cell, at chemical potentials midway between those of the film's equilibria with its two neighbouring solids. In rev-vdW-DF2's tests of this slab with Cl, CO and an adatom, a finer k-mesh than the energies' moved an energy of adsorption by up to 0.01 eV (0.8%), a wider cell (where the site was the same) by 0.009 eV (0.7%), and more held layers by 0.03 eV (2.3%), where the percentages are of those energies' mean size.", "method": "Plane-wave PAW DFT in our DFT code. rev-vdW-DF2 made the structures and vibrations, from starts that learned potentials proposed, and r²SCAN+rVV10, optB88-vdW and RPBE are single points on those structures. optB88-vdW is close kin to rev-vdW-DF2, so their agreement shows little. RPBE has no dispersion, so it binds large fragments too weakly, to the slab and to each other. A star marks what is adsorbed. Energies are electronic, with no zero-point energy unless they say so. PET-MAD ran with D3 dispersion. The slab is Ni42Si48, with its lowest 51 atoms held, in a cell of 1.16 nm² by 25 Å, with a dipole correction. Its k-mesh is 2×2 shifted for structures and 3×3 shifted for energies, which are extrapolated from a Gaussian smearing of 0.2 eV. Each energy had a search for lower electronic states. rev-vdW-DF2's also tested for a magnet, and the other methods have spin only where it found one. In a bond or a structure the slab's atoms are marked (s) and the layer's (l), and z is from the slab's highest atom under the layer alone. Atoms count as bonded within 1.22 times the sum of their covalent radii plus 0.1 Å, and hollows of different stacking aren't told apart. Wavenumbers are with the slab held still, so by the reduced mass the stretch of a bond to one of its atoms is too low, by up to about half where that atom is much the lighter. The layer is held still too, so the stretch of a heavy atom's bond to one of its light atoms can be several times too low. The layer's copies are spectators, and whatever the equation names is added to them. Every structure has that same count, which stay whole on the slab but are arranged anew, and its energy is taken against the layer alone, as its own search arranged it, which needn't be the lowest way. What is added can squeeze the spectators into the rest of a small cell, which can cost more than on a wide face at this coverage. Only a metal atom that is added, bare or in a complex, may bond to spectators, and not if one of its ligands is their like. Any other bond to one counts as another species, and so as another step. Whether such a layer would form, or last at a process's temperature, isn't tested here.", "the_layer_alone_in_rev-vdW-DF2": {"copies_by_their_bonds": {"I to 1 Ni and 1 Si": 3, "I to 1 Si": 3, "I to 2 Si": 1}}, "known_errors": ["Against 9 binding energies of H, O and small molecules on Ru, Rh and Ir, derived from measurements, the mean absolute error was 0.33 eV (29% of the mean size) in rev-vdW-DF2, 0.49 (43%) in r²SCAN+rVV10, 0.33 (29%) in optB88-vdW and 0.29 (25%) in RPBE. In rev-vdW-DF2, all of them were too strong. RPBE's error is mostly that of NH₃ and two alkanes, which it binds too weakly or not at all. In rev-vdW-DF2, 7 differences between them of over 0.2 eV (0.61 on average) were 25% off, and 100% had the right sign. So rev-vdW-DF2 missed our pass mark (0.2 eV and 25%, with differences under 50% off and 85% right in sign). Trends between faces are barely tested. No measured case had a halogen, a precursor or a large ligand, or was on Mo or a compound.", "That check is of clean faces. Among spectators only two values were checked, water's binding among O on Ru and CO's barrier to burning among O on Rh (with 0.44 of a layer, against the measured 0.5), and the mean absolute error was 0.18 eV (20% of the mean size) in rev-vdW-DF2, 0.33 (37%) in r²SCAN+rVV10, 0.18 (21%) in optB88-vdW and 0.27 (30%) in RPBE. These are too few for a pass.", "A lower arrangement may exist. A fragment that is no step's reactant has seldom had such a start.", "Of 161 random states and tops on covered faces, a search twice as long from another seed found one lower by over 0.1 eV for 29 (18%), by 1.12 eV at most, and only a higher one for 25. It found one for 1 of the 2 that had none.", "In 14 random cases with no spin in the narrower cells, VASP's r²SCAN+rVV10 gave the saddles' heights over their two ends within 0.008 eV of this program's on average (1.0% of their mean size), and 0.04 eV at worst."], "search": "The learned potential PET-MAD relaxed 62 starts, and then 32 changes to the lowest. Some were set aside, as a spectator rose out of contact with the slab (5 starts); it bonded to a spectator (1 start). Another learned potential relaxed the lowest again. DFT relaxed 5 of the proposed structures.", "reaction": "0.5 H2(g) → H*", "its_energy_eV": {"covered": {"rev-vdW-DF2": -0.22, "r²SCAN+rVV10": -0.27, "optB88-vdW": -0.25, "RPBE": -0.03, "range": "0.24 eV, 125% of their mean size (0.05 eV without RPBE)", "signs": "too near zero to tell"}, "clean": {"rev-vdW-DF2": -0.61, "r²SCAN+rVV10": -0.74, "optB88-vdW": -0.61, "RPBE": -0.53}}, "rise_from_the_clean_face_eV": {"rev-vdW-DF2": 0.38, "r²SCAN+rVV10": 0.47, "optB88-vdW": 0.36, "RPBE": 0.5, "range": "0.14 eV, 33% of their mean size (0.11 eV without RPBE)", "signs": "agree"}, "in_rev-vdW-DF2": {"bonded": "H to 1 Si", "bonded_on_the_clean_face": "H to 1 Si", "bonds_to_the_slab_Å": {"H1–Si(s)": [1.49]}, "bader_charge_e": -0.62, "work_function_eV": {"the_layer_alone": 4.83, "with_it": 5.0}, "wavenumbers_cm-1": "554 666 2098", "to_the_nearest_spectators_Å": ["H1–I(l) 3.02", "H1–I(l) 3.06", "H1–I(l) 3.26"], "structure_Å": "H1 0.00 0.00 1.36; Si(s) 0.52 -0.25 -0.02; I(l) -0.23 2.90 2.14; I(l) 1.78 -2.33 2.25; I(l) -2.20 -2.36 1.81"}, "run_times": ["a search for a fragment's layers with the learned potential PET-MAD (102 atoms): 2,554 s on 16 vCPUs (AMD EPYC).", "anneals by molecular dynamics, and relaxations with a learned potential, and not DFT (97 atoms): 63 s on one shared H100.", "relaxations with a learned potential, and not DFT, 2 runs (97 to 98 atoms): 1 s each on one shared H100.", "rev-vdW-DF2 relaxation of a slab in our DFT code, 10 runs (97 to 98 atoms): 93 to 324 s each on 16 vCPUs (AMD EPYC, Intel Xeon).", "rev-vdW-DF2 single point on a slab in our DFT code, with a search for lower electronic states, 3 runs (97 to 98 atoms): 60 to 392 s each on 16 vCPUs (AMD EPYC, Intel Xeon).", "a search for a fragment's poses with the learned potential PET-MAD (91 atoms): 100 s on 16 vCPUs (AMD EPYC).", "a search for a fragment's poses among spectators with the learned potential PET-MAD (98 atoms): 340 s on 16 vCPUs (Intel Xeon).", "r²SCAN+rVV10 single point on a slab in our DFT code, with a search for lower electronic states, 2 runs (97 to 98 atoms): 119 to 196 s each on 16 vCPUs (AMD EPYC).", "optB88-vdW single point on a slab in our DFT code, with a search for lower electronic states, 2 runs (97 to 98 atoms): 52 to 53 s each on 16 vCPUs (AMD EPYC).", "RPBE single point on a slab in our DFT code, with a search for lower electronic states, 2 runs (97 to 98 atoms): 56 to 69 s each on 16 vCPUs (AMD EPYC).", "rev-vdW-DF2 force constants of an adsorbate by finite differences in our DFT code (98 atoms): 97 s on 16 vCPUs (AMD EPYC)."]}